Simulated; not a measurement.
{"formula": "La2O3", "space_group": "Ia-3", "property": "point defect", "of": {"defect": "C on O's site"}, "method": {"name": "DD-RSH-CAM supercell at one k-point, with the atoms relaxed from where r²SCAN left them after a search in PBEsol, and corrected for its size, with r²SCAN's changes of energy in a larger supercell of 160 atoms", "program": "VASP 6.6.1, with our DFT code for the band gap and the permittivities, and pydefect 0.10.1 for the correction", "known_error": "Four deep acceptors' levels were 0.4 to 1.2 eV deeper than measured; those tests had no larger supercell and no relaxation in the hybrid."}, "notes": ["In our tests on nine oxides of Zn, Cd or main-group metals, DD-RSH-CAM's gap was always wider than the measured one, by 0.7 eV on average. So this gap may be too wide, and levels may lie nearer one edge or both than is given.", "The remaining notes are on the crystal's structure and ground state.", "The gap in r²SCAN is typically 20 to 30% too narrow, by our tests."], "caution": "Some of these results are doubtful; see the notes after them.", "values": {"host_band_gap_eV": 6.22, "stable_charges": null, "transition_levels": [{"charges": "+4/+1", "above_valence_band_eV": null, "below_conduction_band_eV": null}, {"charges": "+1/-1", "above_valence_band_eV": null, "below_conduction_band_eV": null}, {"charges": "-1/-2", "above_valence_band_eV": 4.76, "below_conduction_band_eV": 1.46}]}, "structure": {"cell": {"a": 11.379}, "sites": [["La", "8a", 0, 0, 0], ["La", "24d", 0.2789, 0, 0.25], ["O", "48e", 0.102, 0.1393, 0.6285]], "relaxed_in": "r²SCAN", "starting_structure": "a calculated one from the Materials Project"}, "ground_state": {"method": "r²SCAN", "program": "our DFT code", "energy_above_hull_meV_per_atom": 0, "magnetic_order": "none"}, "notes_on_the_results": {"notes": ["Charges from +4 to −2 were calculated, in a supercell of 80 atoms whose images lie 11.4 Å apart. There, at one mean-value k-point, away from Γ, VASP relaxed 52 defect structures with PBEsol, and then, with r²SCAN, the best at each charge that the defect held. A relaxation stops, often at its first step in the second functional, once it is predicted to gain under 4 meV more in the first or 8 meV in the second, and that gain is counted. One that runs out of steps may have up to 50 meV left. The size correction (after Kumagai and Oba) uses a static permittivity of 17.3.", "VASP then relaxed the perfect cell and seven of the defect's structures in DD-RSH-CAM, on the same lattice. The perfect cell's atoms moved by up to 0.01 Å, which gained 0.02 eV, and the defect's structures were given the same moves beforehand. The valence-band top is the perfect cell's highest level, moved by r²SCAN's step from its k-point to the true top. The gap of 6.22 eV is DD-RSH-CAM's by our DFT code on r²SCAN's structure, plus the 0.03 eV by which relaxing widened it at the cell's k-point. DD-RSH-CAM's share of exact exchange falls from 100% at short range to 25% at long range, which is the inverse of the crystal's electronic permittivity, and is half way between at 0.4 Å.", "The study in r²SCAN has these doubts. The closed shell at a charge of +2 came out unstable beside a stable open one, from whose structure it wasn't started. So a lower form or spin of it may have been missed, and its energy and levels aren't settled. The closed shell at a charge of 0 came out unstable beside a stable open one, from whose structure it wasn't started. So a lower form or spin of it may have been missed, and its energy and levels aren't settled. That charge may be the lowest in mid-gap, so the energy there isn't settled. The hybrid started only from its structures, so a level beside a charge of +2 and 0 isn't settled here either.", "With r²SCAN, VASP also relaxed the states that are stable or nearly so in a larger supercell, of 160 atoms whose images lie 16.1 Å apart, and corrected them likewise. That changed their energies by +0.14 eV at +4, +0.09 eV at +3, +0.01 eV at +2, −0.05 eV at +1, −0.03 eV at 0, +0.01 eV at −1 and +0.04 eV at −2. DD-RSH-CAM wasn't run in that cell, and its energies at those charges are given the same changes.", "As the Fermi level rises through the gap, the defect's charge seems to go from +4 to +1, then −1, then −2. (+4/+1) isn't settled, and came out 3.94 eV above the valence-band top and 2.28 eV below the conduction-band bottom. It takes more than one electron at once (negative U), and there the charge +3 lies 0.03 eV higher and +2 lies 0.53 eV higher. (+1/−1) isn't settled, and came out 4.14 eV above the valence-band top and 2.08 eV below the conduction-band bottom. It takes more than one electron at once (negative U), and there the charge 0 lies 0.29 eV higher. (−1/−2) lies 4.76 eV above the valence-band top and 1.46 eV below the conduction-band bottom.", "Counting from the valence-band top, the study from r²SCAN's energies, in HSE06's gap of 4.9 eV, has (+4/+1) at 2.76 eV; (+1/−1) at 3.04 eV; (−1/−2) at 3.72 eV. That puts (+4/+1) 2.17 eV, (+1/−1) 1.89 eV and (−1/−2) 1.20 eV below HSE06's conduction-band bottom. Not all of that study's levels are settled.", "At a charge of −2, it has 4 La at 2.39 to 2.48 Å, where O had 4 La at 2.41 to 2.50 Å. At a charge of −1, with one unpaired electron and 63% of the atoms' spin on one C, it has 4 La at 2.41 to 2.64 Å, where O had 4 La at 2.41 to 2.50 Å. At a charge of +1, with one unpaired electron and 59% of the atoms' spin on one C, it has 1 O at 1.39 Å and 1 La at 2.59 Å, where O had 4 La at 2.41 to 2.50 Å (of which 3 La are now 2.66 to 4.43 Å away), and lies 1.8 Å off the site. At a charge of +4, it has 2 O at 1.29 Å, where O had 4 La at 2.41 to 2.50 Å (of which 4 La are now 2.81 to 5.04 Å away), and lies 2.4 Å off the site, and 2 O atoms have moved 0.7 Å towards the defect's site.", "The defect's own relaxation in DD-RSH-CAM gained 0.08 eV at +4, 0.08 eV at +3, 0.07 eV at +2, 0.07 eV at +1, 0.06 eV at 0, 0.01 eV at −1 and 0.02 eV at −2.", "The following capture's numbers are only for information, and aren't settled, since one of its two states isn't counted as stable. At a charge of −1 the defect can capture a hole from the valence-band top, which frees 3.84 eV. The atoms then rearrange, by 8.8 amu^½ Å in mass-weighted distance, and give 1.49 eV to phonons, so the emission peaks at 2.35 eV. Of that relaxation, 0.33 eV is the correction for the cell's size, mostly for the ions' polarisation beyond it. The motion and its forces are only those within the cell. An atom moves by 1.5 Å or more, so that distance is too long if a like site lies nearer. By the forces that set off that motion, the phonons' mean energy is 32 meV, and so the Huang–Rhys factor is 46. That makes the band 0.52 eV wide at half its height in the cold, and 0.69 eV at 300 K. The two states' parabolas cross 0.93 eV up, which is the classical barrier to capture without light. Any error in DD-RSH-CAM's gap passes into these energies. This capture is at the level (0/−1), 3.84 eV above the valence-band top and 2.37 eV below the conduction-band bottom. That isn't among the levels above, since the state at a charge of 0 misses being stable by 0.29 eV where it comes nearest. In that state, it has 1 O at 1.55 Å and 1 La at 2.54 Å, where O had 4 La at 2.41 to 2.50 Å (of which 3 La are now 2.74 to 4.55 Å away), and lies 1.9 Å off the site.", "Much of the conduction-band bottom lies on La, whose 4f levels r²SCAN misplaces, so the defect's levels are less sure than usual.", "No charge more positive than +4 was calculated, though it may reach one, so a level may be missing. At a charge of +4 it has moved so far that it is really an interstitial beside a vacancy. Only the nearest neighbours are listed, so longer bonds may be left out.", "Another form of this crystal is 3 meV per atom lower, so this one may be unstable to a distortion that this supercell can't hold."]}, "run_times": {"this_property": ["Our DFT code, r²SCAN DFPT permittivity and Born charges with their ground state (40 atoms, 3×3×3 k-mesh, further k-points of its own for the field's response): 28 s on 16 vCPUs (AMD EPYC).", "Our DFT code, RPA@r²SCAN dielectric matrix at one q-point with its ground state (40 atoms, 1 k-point, 3,073 empty bands, 100 eV screening cutoff): 2.3 min on 16 vCPUs (AMD EPYC).", "Our DFT code, DD-RSH-CAM single point (40 atoms, 2×2×2 k-mesh): 1.8 min on 16 vCPUs (AMD EPYC).", "Our DFT code, DD-RSH-CAM's screened stand-in single point with band energies (40 atoms, 2×2×2 k-mesh, bands at 2 k-points): 3.0 min on 16 vCPUs (AMD EPYC).", "Our DFT code, r²SCAN single point (40 atoms, 3×3×3 k-mesh): 14 s on 4 vCPUs (AMD EPYC).", "Our DFT code, HSE06 single point with band energies (40 atoms, 2×2×2 k-mesh, bands at 2 k-points): 3.7 min on 16 vCPUs (AMD EPYC).", "Our DFT code, r²SCAN single point with band energies (40 atoms, 3×3×3 k-mesh, bands at 4 k-points): 11 s on 16 vCPUs (AMD EPYC).", "Our DFT code, r²SCAN DFPT Γ-point phonons, permittivity and Born charges with their ground state (40 atoms, 3×3×3 k-mesh, further k-points of its own for the field's response): 2.3 min on 16 vCPUs (AMD EPYC).", "pydefect, finite-size charge corrections, 58 runs: 2 to 3 s each on 4 vCPUs, summing to 2.2 min.", "Its runs, timed or not, include those on the perfect crystal, and the semilocal search for the defect's structures."]}}